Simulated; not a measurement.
{"formula": "AgBiCr4O14", "space_group": "I4", "property": "refractive index and optical absorption", "method": {"name": "r²SCAN by independent particles, moved to HSE06's gap, without excitons, local fields, phonons or spin–orbit coupling", "program": "dft", "known_error": "In our tests on 54 crystals with direct gaps over 1.2 eV, it missed the refractive index measured below the gap by 3% on average, while Abbe numbers were about a quarter too high, and absorption near the edge was often only half the measured."}, "notes": ["If p, d or f levels of Bi form a band edge, spin–orbit coupling mixes them, which can brighten a weak or forbidden transition, though not one that parity forbids.", "The chromate ion also absorbs light below this gap, by an excitation within the ion, so the gap is no edge of absorption. The onsets and the Abbe number are then too high, and the index too low.", "The onsets share the error of HSE06's gap. We have no test on chromates, and in our tests on 35 oxides of other early transition metals with wide gaps, HSE06 lay 1.0 eV above the measured edge of absorption on average.", "Coordinates of k are in the reciprocal axes of the conventional cell.", "The remaining notes are on the crystal's structure and ground state.", "With spin–orbit coupling a gap in r²SCAN is usually too narrow, so it needn't be nearer the real one than the gap without."], "caution": "Some of these results are doubtful; see the notes after them.", "structure": {"cell": {"a": 8.537, "c": 8.056}, "sites": [["Ag", "2a", 0, 0, -0.0075], ["Bi", "2a", 0, 0, 0.4107], ["Cr", "8c", 0.1205, 0.3379, 0.7104], ["O", "4b", 0, 0.5, 0.1861], ["O", "8c", 0.0724, 0.246, 0.8743], ["O", "8c", 0.0991, 0.2256, 0.5491], ["O", "8c", 0.1031, 0.8015, 0.2227]], "relaxed_in": "r²SCAN", "starting_structure": "a measured one from the Crystallography Open Database"}, "values": {"refractive_index_at_long_wavelengths": 2.29, "electronic_permittivity": 5.23, "refractive_index_at_589_nm": 2.44, "birefringence_at_long_wavelengths": 0.013, "birefringence_at_589_nm": 0.002, "abbe_number": 11, "onset_of_direct_absorption_at_1_per_μm_eV": 3.23, "onset_above_band_gap_eV": 0.05, "onset_of_direct_absorption_at_10_per_μm_eV": 3.41, "direct_absorption_at_589_nm_per_μm": 0, "efficiency_of_an_ideal_solar_cell_0.5_μm_thick_by_direct_absorption_percent": 2.6}, "ground_state": {"method": "r²SCAN", "program": "dft", "energy_above_hull_meV_per_atom": 0, "magnetic_order": "none"}, "notes_on_the_results": {"notes": ["Every transition is moved up by 1.14 eV, which makes the least direct gap 3.21 eV, as in HSE06. The band gap in HSE06 is 3.18 eV, and without phonons nothing is absorbed between the two.", "The transition across r²SCAN's least direct gap, at the zone-boundary point k = (1, 0, 0), is forbidden or nearly so: its Kane energy 2|p|²/m is under 0.01 eV. The first transition at that point whose mean Kane energy is 1 eV or more lies 1.26 eV higher.", "Up to 10 eV, the mean ε₂, smoothed, has peaks of 11 at 4.3 eV, 6.4 at 5.5 eV, 4.6 at 7.7 eV and 4.4 at 9.7 eV.", "Sunlight (AM1.5G) offers 1.1 mA/cm² above the band gap of 3.18 eV, of which a film 500 nm thick on a mirror, with no reflection at its front, absorbs 1.0. With only the radiative loss of a perfect absorber with that gap, a film's efficiency would be 2.6%.", "Spin–orbit coupling, which is left out, narrows the least direct gap by 0.18 eV, and may move the onsets by as much.", "The remaining notes are on the crystal's structure and ground state.", "Without spin–orbit coupling, a wide gap in r²SCAN of an oxide of Bi is typically within about 10% of the measured edge of absorption."]}, "run_times": {"this_property": ["HSE06 single point with band energies (20 atoms, 32 k-points, bands at 2 k-points): 37 s on 16 vCPUs (AMD EPYC).", "r²SCAN single point with independent-particle optics, 2 runs (20 atoms, 4×4×4 k-mesh): 28 s (1 k-point for the optics, 50 empty bands) and 4.7 min (82 empty bands) on 4 vCPUs (AMD EPYC).", "Together these used 31 vCPU-minutes."]}}